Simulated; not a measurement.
{"formula": "PdSe2", "space_group": "Pbca", "property": "the electronic and static permittivities, Born charges and optical vibrations at Γ", "method": {"name": "the dielectric response, starting from the crystal as relaxed in revPBE", "program": "our DFT code", "run_in": "revPBE", "as_run": ["Our DFT code calculated the response to a field and the vibrations at Γ by perturbation theory in revPBE, for the relaxed crystal. The k-mesh may be coarse for the vibrations. It wasn't refined further, since a small error in their forces would change the static permittivity by under 4%."], "by_quantity": ["birefringence: revPBE, of the electrons alone, at long wavelengths; in size", "refractive index: revPBE, of the electrons alone, at long wavelengths"], "in_general": "Perturbation theory gives the electronic permittivity and, except in most magnets, the Born charges. Where it can't take the ground state's functional, another stands in. Harmonic vibrations give the ions' part. Against measurements, r²SCAN's electronic permittivity was typically 5% off (HSE06's 2%), at worst 31% high or 66% low, and the top frequency 3%. Across 120 crystals, r²SCAN's static permittivity was typically 4% off below 20, and 21% above. Our DFT code gives the electrons' response and force constants. A repeat uses VASP. Our own scripts take slopes where runs give only forces or Berry phases, impose symmetry and sum rules, find the modes, and apply Gonze and Lee's formulas.", "caveats": ["In our tests r²SCAN's ε∞ was 7% above measurement in GaAs, but 29% in Cu₂O, whose band edge has d states."]}, "notes": ["Our DFT code calculated the response to a field and the vibrations at Γ by perturbation theory in revPBE, for the relaxed crystal. The k-mesh may be coarse for the vibrations. It wasn't refined further, since a small error in their forces would change the static permittivity by under 4%."], "caution": "Some of these results are doubtful; see the notes after them.", "values": {"electronic_permittivity": 7.02, "static_permittivity": 7.6, "refractive_index": 2.65, "birefringence": 1.743, "lowest_optical_vibration_at_Γ_in_cm⁻¹": 0, "highest_vibration_at_Γ_without_the_longitudinal_shift_in_cm⁻¹": 252, "highest_vibration_at_Γ_with_the_longitudinal_shift_in_cm⁻¹": 252}, "structure": {"cell": {"a": 5.791, "b": 5.956, "c": 14.196}, "sites": [["Pd", "4a", 0, 0, 0], ["Se", "8c", 0.1108, 0.1197, 0.4478]], "relaxed_in": "revPBE", "starting_structure": "a measured one from the Crystallography Open Database"}, "notes_on_the_results": {"notes": ["Electronic permittivity ε∞, with the ions held: 9.20 along a, 9.90 along b and 1.97 along c, with a mean of 7.02. Well below the gap and above the vibrations, the mean gives a refractive index of 2.650, and the birefringence is 1.743. Light that passes straight through the layers has indices of 3.033 and 3.147, which differ by 0.113. In revPBE, whose gaps are usually too narrow, the least direct gap is only 1.44 eV, so the index and the figures that follow from it may be too large. In our tests r²SCAN's ε∞ was 7% above measurement in GaAs, but 29% in Cu₂O, whose band edge has d states.", "Born charges in e, as means over directions: Pd −0.82 (principal values −1.34, −1.07 and −0.05), Se +0.41 (principal values −0.22, +0.05 and +1.40).", "Static permittivity, with the ions free and the cell held: 10.0 along a, 10.7 along b and 1.97 along c, with a mean of 7.56. For a field straight across the layers it is 1.97. Of the 0.54 that the ions add to the mean, 0.20 comes from the vibration at 117 cm⁻¹ (kinetic energy 64% Se and 36% Pd), 0.12 from that at 130 cm⁻¹ (52% Se and 48% Pd) and 0.09 from that at 94 cm⁻¹ (90% Se). The polar vibrations' mean frequency, weighted by what each adds and taken over inverse squares, is 123 cm⁻¹. That leaves out those under 94 cm⁻¹, which together add only 0.01.", "Optical vibrations at Γ, without the longitudinal shift, run from 0 to 252 cm⁻¹, and number 33. The lowest one's kinetic energy is 60% Se and 40% Pd, and the highest one's 100% Se. With the field that a long polar wave brings, the polar vibrations reach 241 cm⁻¹ at most, so the highest frequency is still the 252 of one that isn't polar.", "The lowest frequency is too near zero to tell whether the crystal would distort, since for such a vibration a real one under 20 cm⁻¹ can't be told from an imaginary one."], "on_the_method": {"caveats": ["In revPBE, whose gaps are usually too narrow, the least direct gap is only 1.44 eV, so the index and the figures that follow from it may be too large.", "The lowest frequency is too near zero to tell whether the crystal would distort, since for such a vibration a real one under 20 cm⁻¹ can't be told from an imaginary one.", "Its layers, chains or molecules are all but unbound in this functional, so its volume probably depends on where the relaxation stopped."]}}, "run_times": {"this_calculation": ["Our DFT code, revPBE DFPT Γ-point phonons, permittivity and Born charges with their ground state (12 atoms, 60 k-points, further k-points of its own for the field's response): 67 s on 16 vCPUs (AMD EPYC)."]}}